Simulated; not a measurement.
{"title": "Cd dissolved in ZrN", "series": ["Cd in conducting nitrides, between the sites", "Cd in conducting nitrides, on a metal's site", "Cd in conducting nitrides, on a non-metal's site", "Guests in ZrN, between the sites", "Guests in ZrN, on the N site", "Guests in ZrN, on the Zr site"], "method": "Plane-wave PAW DFT in our DFT code, in a neutral periodic cell of the ideal crystal, of fixed size, at 0 K, with no zero-point energy or spin–orbit coupling. The learned potentials PET-MAD-S 1.6 and PET-OMat-S 1.0 proposed starting structures, and give none of the values. r²SCAN relaxed them with quicker settings: a 2×2×2 k-mesh, a smearing of 0.2 eV, coarser grids, larger cores for a host's late metals, and plane waves that fade out around 390 eV. r²SCAN's energies are single points at those structures, on a 6×6×6 mesh (interpolated from a coarser one) with that cutoff at 510 eV and a search for lower electronic and magnetic states, and are extrapolated from a smearing of 0.1 eV to none. PBEsol, RPBE and optB86b-vdW gave single points on the coarse mesh, with spin only where r²SCAN has moments and with those structures stretched to each one's own lattice, and take r²SCAN's correction for the mesh.", "definitions": "A solution energy is that of putting one guest atom in the crystal, and is positive where that costs energy. The guest comes from hexagonal close-packed Cd. A removed host atom goes to a reservoir at either of two limits. Each is where the host meets that pure element (hexagonal close-packed Zr; N₂ gas) or, if that comes first, where the other element's vacancies cost nothing. Each method has its own limits, which are named as in r²SCAN. These are outer bounds, which ignore antisites, the host's other compounds and any that the guest would form. A relaxation volume is by how much the defect would swell a free crystal, from the cell's pressure. The strain energy is roughly what that swelling would take off the solution energy, and hasn't been taken off. A route's highest saddle includes the making of any vacancy, and so is its activation energy in equilibrium, along its easiest direction. Routes and sites that aren't listed aren't compared, and may be lower.", "known_errors": "These solution energies haven't been checked against measurements. Interstitials' barriers in compounds haven't been checked against measurements. In compounds, activation energies were on average 51% off the measured ones, and 9 of 10 were too high. That misses our mark for the values. In tests, a final mesh 1.6 times as dense moved 9 solution energies by 0.03 eV on average (0.9% of their size, and 0.06 eV at most). Cells of twice the size moved 15 solution energies by 0.05 eV on average (1.4% of their size, and 0.19 eV at most). VASP in our DFT code's place moved 9 solution energies by 0.01 eV on average (0.3% of their size, and 0.03 eV at most).", "doubts": ["Some of these results are doubtful; see the notes after them."], "host": {"name": "ZrN", "structure": "rock salt", "space_group": "Fm-3m (225)", "r²SCAN lattice constants, Å": [4.586, 4.586, 4.586], "r²SCAN bulk modulus, GPa": 262, "supercell": "128 sites, at least 12.97 Å from their images", "formation energy, eV per atom": {"r²SCAN": -1.94, "PBEsol": -1.94, "RPBE": -1.54, "optB86b-vdW": -1.95}, "r²SCAN mean Bader charges, e": {"Zr": 1.98, "N": -1.98}, "r²SCAN chemical potentials, in eV from the pure elements'": {"Zr-rich (where N vacancies cost nothing)": {"Zr": -0.4, "N": -3.48}, "N-rich (where Zr vacancies cost nothing)": {"Zr": -2.62, "N": -1.26}}}, "sites": {"on the Zr site": {"solution energy, eV": {"against pure Zr": {"r²SCAN": 4.58, "PBEsol": 5.01, "RPBE": 4.64, "optB86b-vdW": 4.89}, "Zr-rich (where N vacancies cost nothing)": {"r²SCAN": 4.18, "PBEsol": 4.54, "RPBE": 4.19, "optB86b-vdW": 4.49}, "N-rich (where Zr vacancies cost nothing)": {"r²SCAN": 1.96, "PBEsol": 1.57, "RPBE": 2.22, "optB86b-vdW": 1.68}}, "agreement": "r²SCAN, PBEsol, RPBE and optB86b-vdW put its value against pure Zr from 4.58 to 5.01 eV, a spread of 9% of r²SCAN's value.", "in r²SCAN": {"guest's nearest atoms' distances, Å": {"N": [2.36, 2.36, 2.36, 2.36, 2.36, 2.36]}, "guest's Bader charge, e": 1.06, "guest's Bader volume, Å³": 12.9, "guest's moment, μB": 0.0, "relaxation volume, Å³": 2.5, "those distances in the perfect crystal, Å": {"N": [2.29, 2.29, 2.29, 2.29, 2.29, 2.29]}, "guest's distance from the site, Å": 0.0, "largest move of a host atom, Å": 0.07, "strain energy of the fixed cell, eV": 0.0, "atoms around the guest (x y z from it, Å)": "N 0.00 -2.36 0.00; N 2.36 0.00 0.00; N 0.00 0.00 2.36; N 0.00 2.36 0.00; N 0.00 0.00 -2.36; N -2.36 0.00 0.00; Zr -2.29 2.29 0.00; Zr 2.29 0.00 -2.29; Zr -2.29 0.00 2.29; Zr 0.00 2.29 -2.29; Zr 0.00 -2.29 2.29; Zr 2.29 -2.29 0.00; Zr -2.30 -2.30 0.00; Zr -2.30 0.00 -2.30; Zr 2.30 2.30 0.00; Zr 0.00 -2.30 -2.30; Zr 2.30 0.00 2.30; Zr 0.00 2.30 2.30"}}, "on the N site": {"solution energy, eV": {"against pure N": {"r²SCAN": 9.86, "PBEsol": 9.52, "RPBE": 8.91, "optB86b-vdW": 9.54}, "Zr-rich (where N vacancies cost nothing)": {"r²SCAN": 6.38, "PBEsol": 6.12, "RPBE": 6.28, "optB86b-vdW": 6.04}, "N-rich (where Zr vacancies cost nothing)": {"r²SCAN": 8.6, "PBEsol": 9.1, "RPBE": 8.25, "optB86b-vdW": 8.86}}, "agreement": "r²SCAN, PBEsol, RPBE and optB86b-vdW put its value against pure N from 8.91 to 9.86 eV, a spread of 10% of r²SCAN's value.", "in r²SCAN": {"guest's nearest atoms' distances, Å": {"Zr": [2.54, 2.54, 2.54, 2.54, 2.54, 2.54], "N": [3.29, 3.29, 3.29, 3.29, 3.29, 3.29, 3.29, 3.29, 3.29, 3.29, 3.29, 3.29]}, "guest's Bader charge, e": -1.28, "guest's Bader volume, Å³": 20.3, "guest's moment, μB": 0.0, "relaxation volume, Å³": 19.0, "those distances in the perfect crystal, Å": {"Zr": [2.29, 2.29, 2.29, 2.29, 2.29, 2.29]}, "guest's distance from the site, Å": 0.0, "largest move of a host atom, Å": 0.24, "strain energy of the fixed cell, eV": 0.19, "atoms around the guest (x y z from it, Å)": "Zr 0.00 -2.54 0.00; Zr 0.00 0.00 2.54; Zr 2.54 0.00 0.00; Zr -2.54 0.00 0.00; Zr 0.00 2.54 0.00; Zr 0.00 0.00 -2.54; N -2.33 0.00 -2.33; N 2.33 2.33 0.00; N 0.00 2.33 2.33; N 2.33 0.00 2.33; N 0.00 -2.33 -2.33; N -2.33 -2.33 0.00; N -2.33 2.33 0.00; N 2.33 0.00 -2.33; N 0.00 -2.33 2.33; N 0.00 2.33 -2.33; N -2.33 0.00 2.33; N 2.33 -2.33 0.00"}}, "added, as an interstitial": {"solution energy, eV": {"r²SCAN": 11.6, "PBEsol": 11.55, "RPBE": 11.23, "optB86b-vdW": 11.43}, "agreement": "r²SCAN, PBEsol, RPBE and optB86b-vdW put it from 11.23 to 11.60 eV, a spread of 3% of r²SCAN's value.", "in r²SCAN": {"form": "The guest is on a site of N, 0.18 Å from its centre. An atom of N (2.1 Å from the guest) lies off the sites, 2.04 Å from an atom of Zr.", "guest's nearest atoms' distances, Å": {"N": [2.05], "Zr": [2.49, 2.49, 2.49, 2.61, 2.61, 2.61]}, "guest's Bader charge, e": -0.8, "guest's Bader volume, Å³": 18.2, "guest's moment, μB": 0.0, "relaxation volume, Å³": 28.8, "atoms around the guest (x y z from it, Å)": "N -1.18 -1.19 1.18; Zr -0.11 2.49 0.11; Zr 2.49 -0.11 0.11; Zr -0.11 -0.11 -2.49; Zr -2.61 -0.11 0.10; Zr -0.11 -2.61 0.10; Zr -0.10 -0.10 2.61; N 2.23 2.23 0.10; N -0.10 2.23 -2.23; N 2.23 -0.10 -2.23; N 2.21 -0.11 2.44; N -0.11 2.21 2.44; N -0.10 -2.44 -2.22; N -2.44 -0.10 -2.22; N 2.22 -2.44 0.10; N -2.44 2.22 0.10", "strain energy of the fixed cell, eV": 0.44}}}, "compared": {"Zr-rich (where N vacancies cost nothing)": {"lowest of these sites": {"r²SCAN": "Zr site", "PBEsol": "Zr site", "RPBE": "Zr site", "optB86b-vdW": "Zr site"}, "each route's highest saddle over the guest on its lowest site, eV": {"as an interstitial": {"r²SCAN": 9.55, "PBEsol": 9.11, "RPBE": 9.1, "optB86b-vdW": 9.06}, "by Zr vacancies": {"r²SCAN": 6.21, "PBEsol": 7.01, "RPBE": 5.66, "optB86b-vdW": 6.8}, "by N vacancies": {"r²SCAN": 5.21, "PBEsol": 4.64, "RPBE": 4.86, "optB86b-vdW": 4.59}}, "lowest of these routes": {"r²SCAN": "by N vacancies", "PBEsol": "by N vacancies", "RPBE": "by N vacancies", "optB86b-vdW": "by N vacancies"}}, "N-rich (where Zr vacancies cost nothing)": {"lowest of these sites": {"r²SCAN": "Zr site", "PBEsol": "Zr site", "RPBE": "Zr site", "optB86b-vdW": "Zr site"}, "each route's highest saddle over the guest on its lowest site, or in a pair with a vacancy where that lies lower, eV": {"as an interstitial": {"r²SCAN": 11.8, "PBEsol": 12.14, "RPBE": 11.12, "optB86b-vdW": 11.93}, "by Zr vacancies": {"r²SCAN": 4.02, "PBEsol": 4.09, "RPBE": 3.73, "optB86b-vdW": 4.03}, "by N vacancies": {"r²SCAN": 11.89, "PBEsol": 13.6, "RPBE": 10.81, "optB86b-vdW": 13.1}}, "such a pair's depth under the lowest site, with its vacancy paid for and with no clusters, eV": {"on Zr sites": {"r²SCAN": 0.03, "PBEsol": 0.05, "RPBE": 0.04, "optB86b-vdW": 0.05}}, "lowest of these routes": {"r²SCAN": "by Zr vacancies", "PBEsol": "by Zr vacancies", "RPBE": "by Zr vacancies", "optB86b-vdW": "by Zr vacancies"}}}, "notes_on_the_results": {"doubts": ["The route by N vacancies has doubts, which its own record lists."]}, "run_times": ["r²SCAN relaxation of the perfect supercell, in our DFT code (128 atoms): 57 s on 16 vCPUs (AMD EPYC).", "r²SCAN single points at the full cutoff, on the fine mesh with a search for lower electronic states, and on the coarse mesh, in our DFT code (128 atoms): 1,172 s on 16 vCPUs (Intel Xeon).", "single points in PBEsol, RPBE, optB86b-vdW, in our DFT code (128 atoms): 121 s on 8 vCPUs (AMD EPYC).", "relaxations of a reference crystal or molecule in each functional, in our DFT code, 8 runs (2 atoms): 6 to 19 s each on 8 vCPUs (AMD EPYC).", "a search for single sites' forms with the learned potential PET-OMat-S 1.0, which only proposes structures, 2 runs (128 atoms): 87 to 121 s each on 4 vCPUs (AMD EPYC).", "r²SCAN relaxations of one site, in our DFT code, 2 runs (128 atoms): 98 to 123 s each on 8 vCPUs (AMD EPYC 9755).", "r²SCAN single points at the full cutoff, on the fine mesh with a search for lower electronic states, and on the coarse mesh, in our DFT code, 5 runs (128 to 129 atoms): 34 to 44 s each on one H100.", "single points in PBEsol, RPBE, optB86b-vdW, in our DFT code, 3 runs (128 to 129 atoms): 11 to 21 s each on one H100.", "a search for forms and paths with the learned potential PET-OMat-S 1.0, which only proposes structures (129 atoms): 1,006 s on 8 vCPUs (AMD EPYC).", "a stretch of the search for the lowest path, which is many r²SCAN relaxations and elastic bands, in our DFT code (129 atoms): 117 s on one H100."]}